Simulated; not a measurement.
{"series": "The ions of NiCp₂₋ₙFₙ, in the gas", "what_changes": "the number of Cp ligands that F replaces, n", "about": "These values are gathered from the members' own records, and the series may have further members that aren't given here. A pair of members is compared in the methods that have both. The methods disagree on it if two put it in opposite orders, each by more than any stated margin, and it's otherwise too close to tell if one is within that margin. Signs are counted likewise. A percentage is null where the mean size is within the margin. Agreement between methods doesn't show that they're right.", "quantities": [{"quantity": "the vertical ionisation energy, in eV", "methods_and_checks": ["Single points in PySCF, in a triple-zeta basis with diffuse functions (quadruple zeta for CCSD(T)), on ωB97X-D3(BJ) structures, with a shared spin–orbit shift and, unless the value is vertical, zero-point energy. A member may never have been made. The check that follows covers only the members that are marked as within it. On 24 measured vertical ionisation energies of transition metals' compounds (d⁰ and d¹⁰ halides and oxides, metallocenes and two carbonyls), ωB97M-V is off by a mean of 0.22 eV (2.3%), which passes the limit of 5% that was set beforehand, as do its trends."], "members": [{"member": "NiCp2", "note": "It's within the check. ωB97M-V's vertical ionisation energy is 0.42 eV (6%) above the measured value that our check had for this molecule. Either may be at fault. In the reference determinant of B2GP-PLYP-D3(BJ), NiCp2⁺ at the neutral's structure is a mixture of spins (⟨S²⟩ is 1.41, against 0.75 for a pure doublet), which makes B2GP-PLYP-D3(BJ) less sure.", "ωB97M-V": 6.92, "PBE0-D3(BJ)": 6.77, "r²SCAN-D4": 6.45, "B2GP-PLYP-D3(BJ)": 6.96}, {"member": "NiCpF", "note": "In ωB97M-V, NiCpF⁺ at the neutral's structure is a mixture of spins (⟨S²⟩ is 1.27, against 0.75 for a pure doublet), and no energy is corrected for that.", "ωB97M-V": 9.02, "PBE0-D3(BJ)": 8.96, "r²SCAN-D4": 8.66, "B2GP-PLYP-D3(BJ)": 9.2, "CCSD(T)": 8.99}, {"member": "NiF2", "ωB97M-V": 12.5, "PBE0-D3(BJ)": 12.18, "r²SCAN-D4": 11.78, "B2GP-PLYP-D3(BJ)": 12.56, "CCSD(T)": 12.51}], "agreement": {"margin": 0.05, "all methods": {"on_each_member's_sign": {"agree": 3, "disagree": 0}, "on_each_pair's_order": {"agree": 3, "disagree": 0}}, "PBE0-D3(BJ) against ωB97M-V": {"on_each_member's_sign": {"agree": 3, "disagree": 0}, "on_each_pair's_order": {"agree": 3, "disagree": 0}, "mean_difference": -0.177, "mean_absolute_difference_as_percent_of_the_mean_size": 1.9, "mean_absolute_difference_in_changes_between_members_as_percent_of_their_mean_size": 4.7}, "r²SCAN-D4 against ωB97M-V": {"on_each_member's_sign": {"agree": 3, "disagree": 0}, "on_each_pair's_order": {"agree": 3, "disagree": 0}, "mean_difference": -0.517, "mean_absolute_difference_as_percent_of_the_mean_size": 5.5, "mean_absolute_difference_in_changes_between_members_as_percent_of_their_mean_size": 6.5}, "B2GP-PLYP-D3(BJ) against ωB97M-V": {"on_each_member's_sign": {"agree": 3, "disagree": 0}, "on_each_pair's_order": {"agree": 3, "disagree": 0}, "mean_difference": 0.0933, "mean_absolute_difference_as_percent_of_the_mean_size": 1.0, "mean_absolute_difference_in_changes_between_members_as_percent_of_their_mean_size": 2.5}, "CCSD(T) against ωB97M-V": {"on_each_member's_sign": {"agree": 2, "disagree": 0}, "on_each_pair's_order": {"agree": 1, "disagree": 0}, "mean_difference": -0.01, "mean_absolute_difference_as_percent_of_the_mean_size": 0.2, "mean_absolute_difference_in_changes_between_members_as_percent_of_their_mean_size": 1.1}}}, {"quantity": "the adiabatic ionisation energy, in eV", "methods_and_checks": ["Single points in PySCF, in a triple-zeta basis with diffuse functions (quadruple zeta for CCSD(T)), on ωB97X-D3(BJ) structures, with a shared spin–orbit shift and, unless the value is vertical, zero-point energy. A member may never have been made. Each ion has the lowest form that any start reached. Other isomers weren't searched for, and may lie lower. The check that follows covers only the members that are marked as within it. On 23 measured adiabatic ionisation energies of transition metals' compounds (small oxides, carbonyls, Cp compounds and three monofluorides), ωB97M-V is off by a mean of 0.22 eV (2.9%), which passes the limit of 5% that was set beforehand, as do its trends."], "members": [{"member": "NiCp2", "note": "It's within the check. ωB97M-V's adiabatic ionisation energy is 0.36 eV (6%) above the measured value that our check had for this molecule. Either may be at fault. In the reference determinant of B2GP-PLYP-D3(BJ), NiCp2⁺ is a mixture of spins (⟨S²⟩ is 1.25, against 0.75 for a pure doublet), which makes B2GP-PLYP-D3(BJ) less sure. Its own record has more doubts.", "ωB97M-V": 6.59, "PBE0-D3(BJ)": 6.47, "r²SCAN-D4": 6.15, "B2GP-PLYP-D3(BJ)": 6.5}, {"member": "NiCpF", "note": "In ωB97M-V, NiCpF⁺ is a mixture of spins (⟨S²⟩ is 1.14, against 0.75 for a pure doublet), and no energy is corrected for that.", "ωB97M-V": 8.74, "PBE0-D3(BJ)": 8.68, "r²SCAN-D4": 8.36, "B2GP-PLYP-D3(BJ)": 8.96, "CCSD(T)": 8.71}, {"member": "NiF2", "ωB97M-V": 12.28, "PBE0-D3(BJ)": 11.97, "r²SCAN-D4": 11.67, "B2GP-PLYP-D3(BJ)": 12.34, "CCSD(T)": 12.28}], "agreement": {"margin": 0.05, "all methods": {"on_each_member's_sign": {"agree": 3, "disagree": 0}, "on_each_pair's_order": {"agree": 3, "disagree": 0}}, "PBE0-D3(BJ) against ωB97M-V": {"on_each_member's_sign": {"agree": 3, "disagree": 0}, "on_each_pair's_order": {"agree": 3, "disagree": 0}, "mean_difference": -0.163, "mean_absolute_difference_as_percent_of_the_mean_size": 1.8, "mean_absolute_difference_in_changes_between_members_as_percent_of_their_mean_size": 4.4}, "r²SCAN-D4 against ωB97M-V": {"on_each_member's_sign": {"agree": 3, "disagree": 0}, "on_each_pair's_order": {"agree": 3, "disagree": 0}, "mean_difference": -0.477, "mean_absolute_difference_as_percent_of_the_mean_size": 5.2, "mean_absolute_difference_in_changes_between_members_as_percent_of_their_mean_size": 4.0}, "B2GP-PLYP-D3(BJ) against ωB97M-V": {"on_each_member's_sign": {"agree": 3, "disagree": 0}, "on_each_pair's_order": {"agree": 3, "disagree": 0}, "mean_difference": 0.0633, "mean_absolute_difference_as_percent_of_the_mean_size": 1.3, "mean_absolute_difference_in_changes_between_members_as_percent_of_their_mean_size": 5.4}, "CCSD(T) against ωB97M-V": {"on_each_member's_sign": {"agree": 2, "disagree": 0}, "on_each_pair's_order": {"agree": 1, "disagree": 0}, "mean_difference": -0.015, "mean_absolute_difference_as_percent_of_the_mean_size": 0.1, "mean_absolute_difference_in_changes_between_members_as_percent_of_their_mean_size": 0.8}}}, {"quantity": "the adiabatic electron affinity, in eV", "methods_and_checks": ["Single points in PySCF, in a triple-zeta basis with diffuse functions (quadruple zeta for CCSD(T)), on ωB97X-D3(BJ) structures, with a shared spin–orbit shift and, unless the value is vertical, zero-point energy. A member may never have been made. Each ion has the lowest form that any start reached. Other isomers weren't searched for, and may lie lower. The check that follows covers only the members that are marked as within it. On 36 measured adiabatic electron affinities of transition metals' compounds (mostly oxides and carbonyls, with only two halides), ωB97M-V is off by a mean of 0.20 eV (9.8%), which passes the limit of 12% that was set beforehand, as do its trends."], "members": [{"member": "NiCp2", "note": "NiCp2⁻ has 2 stretched or broken Ni–C bonds (2.83, 2.84 Å). So this value isn't comparable with an intact ion's.", "ωB97M-V": 0.64, "PBE0-D3(BJ)": 0.58, "r²SCAN-D4": 0.46, "B2GP-PLYP-D3(BJ)": 1.23}, {"member": "NiCpF", "note": "The double hybrid lies 0.61 eV outside the other functionals' range for this value. Either side may be wrong, as where one determinant describes a species badly.", "ωB97M-V": 1.23, "PBE0-D3(BJ)": 1.14, "r²SCAN-D4": 1.08, "B2GP-PLYP-D3(BJ)": 1.83, "CCSD(T)": 1.22}, {"member": "NiF2", "note": "In the reference determinant of B2GP-PLYP-D3(BJ), NiF2⁻ is a mixture of spins (⟨S²⟩ is 1.19, against 0.75 for a pure doublet), which makes B2GP-PLYP-D3(BJ) less sure.", "ωB97M-V": 2.22, "PBE0-D3(BJ)": 2.14, "r²SCAN-D4": 2.08, "B2GP-PLYP-D3(BJ)": 2.16, "CCSD(T)": 2.22}], "agreement": {"margin": 0.05, "all methods": {"on_each_member's_sign": {"agree": 3, "disagree": 0}, "on_each_pair's_order": {"agree": 3, "disagree": 0}}, "PBE0-D3(BJ) against ωB97M-V": {"on_each_member's_sign": {"agree": 3, "disagree": 0}, "on_each_pair's_order": {"agree": 3, "disagree": 0}, "mean_difference": -0.0767, "mean_absolute_difference_as_percent_of_the_mean_size": 5.6, "mean_absolute_difference_in_changes_between_members_as_percent_of_their_mean_size": 1.9}, "r²SCAN-D4 against ωB97M-V": {"on_each_member's_sign": {"agree": 3, "disagree": 0}, "on_each_pair's_order": {"agree": 3, "disagree": 0}, "mean_difference": -0.157, "mean_absolute_difference_as_percent_of_the_mean_size": 11.5, "mean_absolute_difference_in_changes_between_members_as_percent_of_their_mean_size": 2.5}, "B2GP-PLYP-D3(BJ) against ωB97M-V": {"on_each_member's_sign": {"agree": 3, "disagree": 0}, "on_each_pair's_order": {"agree": 3, "disagree": 0}, "mean_difference": 0.377, "mean_absolute_difference_as_percent_of_the_mean_size": 30.6, "mean_absolute_difference_in_changes_between_members_as_percent_of_their_mean_size": 41.8}, "CCSD(T) against ωB97M-V": {"on_each_member's_sign": {"agree": 2, "disagree": 0}, "on_each_pair's_order": {"agree": 1, "disagree": 0}, "mean_difference": -0.005, "mean_absolute_difference_as_percent_of_the_mean_size": 0.3, "mean_absolute_difference_in_changes_between_members_as_percent_of_their_mean_size": 1.0}}}, {"quantity": "the peak of the total cross section for ionisation by electrons, in Å²", "methods_and_checks": ["The binary-encounter-Bethe (BEB) model, on PySCF's Hartree–Fock orbitals with its threshold moved to DFT's ionisation energy, or on G₀W₀'s levels from ωB97X-D3(BJ). Both have core potentials beyond Ne. On 1 measured peak cross section of a transition metal's compound, BEB on Hartree–Fock's levels is off by 0.30 Å² (2.0%), but that is too few to judge."], "members": [{"member": "NiCp2", "BEB on Hartree–Fock's levels": 24.1, "BEB on G₀W₀'s levels": 28.0}, {"member": "NiCpF", "BEB on Hartree–Fock's levels": 13.1, "BEB on G₀W₀'s levels": 15.4}, {"member": "NiF2", "BEB on Hartree–Fock's levels": 4.67, "BEB on G₀W₀'s levels": 5.67}], "agreement": {"BEB on G₀W₀'s levels against BEB on Hartree–Fock's levels": {"on_each_member's_sign": {"agree": 3, "disagree": 0}, "on_each_pair's_order": {"agree": 3, "disagree": 0}, "mean_difference": 2.4, "mean_absolute_difference_as_percent_of_the_mean_size": 17.2, "mean_absolute_difference_in_changes_between_members_as_percent_of_their_mean_size": 14.9}}}, {"quantity": "the mean static electronic polarisability, in Å³", "methods_and_checks": ["ωB97M-V without its VV10 term, in PySCF, with all electrons in x2c-TZVPPall and diffuse functions. The polarisability is the electronic part alone, from the dipole in small static fields. The check that follows covers only the members that are marked as within it. On 16 measured polarisabilities (of hydrides, halides, three metallocenes and OsO4), ωB97M-V is off by a mean of 0.31 Å³ (3.6%), which passes the limit of 6% that was set beforehand, as do its trends."], "members": [{"member": "NiCp2", "ωB97M-V": 19.1}, {"member": "NiCpF", "ωB97M-V": 10.9}, {"member": "NiF2", "ωB97M-V": 3.47}]}]}